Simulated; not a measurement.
{"formula": "Na2CrHf2S6", "space_group": "C2/m", "property": "magnetic ordering temperature, exchange couplings and magnons", "method": {"name": "r²SCAN fit to collinear orders' energies, with a classical Monte Carlo", "program": "The DFT code and UppASD 6.0.2", "known_error": "On insulators in our tests, it came within a quarter of the measured ordering temperature for 8 of 17, and was mostly too high."}, "notes": ["The couplings are from the energies of collinear orders, with the relaxed crystal held. 10 runs were made, in cells of up to 22 atoms. The k-meshes have 48 to 50 points.", "They are fitted to E = −Σ J e·e over pairs of unit vectors, so a positive J favours parallel spins. There are 5 couplings, out to 8.8 Å, which take in those of longer bonds. They have as many terms as there are energies, so nothing tests the fit.", "The magnons are from linear spin-wave theory without anisotropy.", "The Curie–Weiss temperature is much rougher than an ordering temperature, and can have the wrong sign where couplings compete.", "A coupling's neighbours are the number of such pairs that an atom of its first site has, on average.", "With the same couplings, quantum spins S would have mean-field and Curie–Weiss temperatures (S + 1)/S times as large as these classical ones.", "For Cr, Mn, Fe and Ni, r²SCAN's couplings are about 1.2 to 2.2 times too strong (judging by Alaei et al., arXiv:2504.15764). Classical spins order too low, which partly hides that in the temperature.", "The values leave out spin–orbit coupling.", "The remaining notes are on the crystal's structure and ground state.", "r²SCAN can choose the wrong magnetic order, or give one to a crystal that really has none.", "r²SCAN puts the magnetic metals Cr, Fe and Co too low in energy beside many of their compounds, so this crystal's energy above the hull may be too high."], "caution": "The crystal's structure or ground state is in some doubt; see the notes after the results.", "values": {"neel_temperature_K": 16, "mean_field_temperature_K": 26, "curie_weiss_temperature_K": -13, "model_keeps_the_order": true, "magnon_bandwidth_meV": 4.2, "fastest_magnon_speed_km_per_s": 2.1, "slowest_magnon_speed_km_per_s": 0.52, "mean_spins_with_what_they_induce_μB": {"Cr": 4.0}, "chief_couplings": [{"pair": "Cr–Cr", "distance_Å": 6.32, "neighbours": 2, "spins": "parallel", "J_meV": 0.83}, {"pair": "Cr–Cr", "distance_Å": 6.38, "neighbours": 4, "spins": "opposed", "J_meV": -1.21}, {"pair": "Cr–Cr", "distance_Å": 7.01, "neighbours": 2, "spins": "opposed", "J_meV": 0.0}, {"pair": "Cr–Cr", "distance_Å": 7.96, "neighbours": 2, "spins": "opposed", "J_meV": -0.07}, {"pair": "Cr–Cr", "distance_Å": 8.78, "neighbours": 4, "spins": "parallel", "J_meV": 0.02}]}, "structure": {"cell": {"a": 6.323, "b": 11.081, "c": 7.015, "beta": 106.89}, "sites": [["Na", "4g", 0, 0.1627, 0], ["Cr", "2c", 0, 0, 0.5], ["Hf", "4h", 0, 0.3302, 0.5], ["S", "4i", 0.2583, 0, 0.2959], ["S", "8j", 0.2438, 0.17, 0.7168]], "relaxed_in": "r²SCAN", "starting_structure": "a calculated one from the Alexandria database"}, "ground_state": {"method": "r²SCAN", "program": "dft", "energy_above_hull_meV_per_atom": 7, "magnetic_order": "antiferromagnetic"}, "notes_on_the_results": {"notes": ["All of one atom's couplings add up to: Cr +6.72 meV. In such a sum each counts as positive where it favours this order. In the model, parallel spins lie 5.0 meV per spin above this order, with the structure held.", "In the model this order is stable against every small turn, so no spiral, canting or other order lies lower.", "The remaining notes are on the crystal's structure and ground state.", "Without a U, the gap in r²SCAN of a compound with moments on an open d shell can be several times too narrow."]}, "run_times": {"this_property": ["r²SCAN single point, 10 runs (22 atoms, spin-polarised): from 14 s to 30 s (both of those: 48 k-points) on 16 vCPUs (Intel Xeon), summing to 3.8 min.", "UppASD, classical Heisenberg Monte Carlo temperature scan with the model's ground state and spin waves (2 spins and 14 couplings per cell, supercells of some thousands of spins): 24 s on 16 vCPUs (AMD EPYC).", "Together these used 67 vCPU-minutes."]}}